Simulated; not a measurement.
{"formula": "Y3Mg3CuZn2", "space_group": "P-62m", "property": "orbital make-up of the electronic states", "method": {"name": "r²SCAN, with Löwdin's projections of the states", "program": "our DFT code", "known_error": "In our tests on 61 crystals, our DFT code and VASP agreed within 0.05 eV on a centre and 1 point on a share nine times in ten, but another choice of orbitals often changes a share by 10 to 60% of itself, and typically moves a centre by 0.1 eV, or by 0.3 for an early metal's d and 0.7 for a metal's p."}, "notes": ["Our DFT code projects the states on free atoms' orbitals, made orthogonal by Löwdin's method, and our own script averages over energy, so counts and shares are approximate.", "A shell's centre is the mean energy of the middle 80% of its filled states, over all its element's atoms, and its marks are the means around their 10% and 90% points. Its count includes its share of the bonds, so a formally empty shell has one too.", "In our tests against measurement (in arXiv:1505.05245 and arXiv:2007.11150), r²SCAN put the d states of Zn and Cd 1.6 to 3.2 eV too high.", "Energies are from the Fermi level, and states are counted down to −12 eV, or −17 for Y 4d and Zn 3d. A shell may have gaps between its marks, so its centre is a mean and needn't be a level. Weight in a distant band can pull a mark far out, and the centre too.", "Densities of states are of both spins, and are converged to about 5%, except beside narrow peaks and in dips. Those at the Fermi level are averaged over about 0.1 eV, so beside a steep edge they take in its tail.", "The rest of the states lies in shells that aren't named, such as most elements' outer s, or in no orbital, as between the atoms. Most metals' empty p shells aren't projected on, so their neighbours' counts and shares take in part of that weight.", "The d shell of Y is wide enough to take in part of the neighbours' states, so its weight in the filled states and at the Fermi level can be too high."], "structure": {"cell": {"a": 7.48, "c": 4.128}, "sites": [["Y", "3f", 0.4089, 0, 0], ["Mg", "3g", 0.7599, 0, 0.5], ["Cu", "1a", 0, 0, 0], ["Zn", "2d", "1/3", "2/3", 0.5]], "relaxed_in": "r²SCAN", "starting_structure": "a calculated one from the Open Quantum Materials Database"}, "values": {"filled_shells": {"Y 4d": {"electrons_per_atom": 2.5, "centre_eV": -1.38, "lower_mark_eV": -4.1, "upper_mark_eV": -0.1}, "Cu 3d": {"electrons_per_atom": 9.8, "centre_eV": -3.06, "lower_mark_eV": -3.3, "upper_mark_eV": -2.7}, "Zn 3d": {"electrons_per_atom": 9.9, "centre_eV": -7.12, "lower_mark_eV": -7.2, "upper_mark_eV": -7.1}}, "states_at_the_fermi_level_per_eV_per_atom": 0.79, "mean_states_per_eV_per_atom_in_ranges_from_the_fermi_level": {"−1.5 to 0 eV": 0.64, "−0.3 to 0 eV": 0.92, "0 to 0.3 eV": 0.66, "0 to 1.5 eV": 0.62}, "shares_at_the_fermi_level_percent": {"Y 4d": 66, "Cu 3d": 1, "the rest": 33}, "states_at_the_fermi_level_per_eV_per_atom_of_its_element": {"Y 4d": 1.56, "Cu 3d": 0.058, "Zn 3d": 0.015}}, "ground_state": {"method": "r²SCAN", "program": "our DFT code", "energy_above_hull_meV_per_atom": 0, "magnetic_order": "none"}, "notes_on_the_results": {"notes": ["Within 1.5 eV of the Fermi level the density of states, per eV and atom and averaged over about 0.1 eV, is highest (1.16) at +1.40 eV. Within 1.5 eV of the Fermi level it is lowest (0.25) at the lower end of that range."]}, "run_times": {"this_property": ["Our DFT code, r²SCAN single point with density of states (9 atoms, 324 k-points, 1,600-point k-mesh for the density of states): 21 s on 16 vCPUs (AMD EPYC)."]}}